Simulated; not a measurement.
{"formula": "Li3N", "space_group": "P6/mmm", "property": "the elastic constants, and the bulk, shear and Young's moduli", "method": {"name": "small strains, starting from the crystal as relaxed in vdW-DF3-opt2", "program": "VASP 6.6.1", "run_in": "vdW-DF3-opt2", "as_run": ["VASP strained the relaxed crystal, in vdW-DF3-opt2."], "in_general": "The cell is strained slightly along each independent direction, its atoms are relaxed, and the elastic constants are read from the stresses, in the ground state's own method and magnetic order. The moduli are Hill's means for a dense polycrystal at 0 K. They say how a perfect crystal gives at first, and nothing of when it yields or breaks. Our DFT code, VASP or ABINIT gives the forces and stresses, and our own scripts fit the constants to them. Outside our DFT code they also relax the atoms, and they correct VASP's stress for its cutoff."}, "notes": ["VASP strained the relaxed crystal, in vdW-DF3-opt2."], "caution": "Some of these results are doubtful; see the notes after them.", "structure": {"cell": {"a": 3.612, "c": 3.85}, "sites": [["Li", "1a", 0, 0, 0], ["Li", "2d", "1/3", "2/3", 0.5], ["N", "1b", 0, 0, 0.5]], "relaxed_in": "vdW-DF3-opt2", "starting_structure": "a measured one from the Crystallography Open Database"}, "values": {"bulk_modulus_in_GPa": null, "shear_modulus_in_GPa": null, "Young's_modulus_in_GPa": null}, "notes_on_the_results": {"notes": ["Stiffness: no reliable result. Two cells with opposite strains lie on average 0.12 meV per atom lower than they would if their stress were linear in the strain, so the stresses give no reliable elastic constants. That happens where the atoms are about to shift off their places, and any strain of that kind tips them.", "A linear fit to the stresses all the same gives, in GPa, C₁₁ = 111, C₁₂ = 21.0, C₁₃ = 6.2, C₃₃ = 149, C₄₄ = 16.3 (atoms relaxed under strains of about 1%, x along a and y in the plane of a and b). Hill's mean of those gives a bulk modulus of 48.4 GPa and a shear modulus of 32.7 GPa. These numbers may be far off, and don't count as results."]}, "run_times": {"this_calculation": ["The learned potential PET-OMat, finite-difference Hessian to precondition DFT's relaxation, 5 runs (4 atoms): 1 to 15 s each on 4 vCPUs (Intel Xeon), summing to 33 s.", "VASP, vdW-DF3-opt2 relaxation in a fixed cell for the elastic constants, 5 runs (4 atoms, 8×8×8 k-mesh): from 14 s (1 step) to 3.0 min (12 steps) on 16 vCPUs, summing to 4.5 min.", "Together these used 74 vCPU-minutes."]}}